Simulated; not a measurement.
{"reaction": "[Cd(HSO₄)(H₂O)₅]⁺ ⇌ [Cd(SO₄)(H₂O)₅] + H⁺", "what": "Loss of a proton from Cd(II) with 1 × sulfate, at a net charge of +1", "ligand": {"name": "sulfate", "as_a_neutral_molecule": "H₂SO₄", "SMILES_without_its_movable_protons,_and_with_its_donors_numbered": "[O-:1]S([O-:2])(=[O:3])=[O:4]"}, "about": "An equilibrium in water at 25 °C and infinite dilution, of the sort that decides what wet etches, cleans and polishes dissolve and keep in solution. A complex here has one central atom, and is given in its lowest form found, with whatever number of bound waters that has. Ions and ligands are crossed to fill series, so many of these species would really precipitate, polymerise or react further, or form too slowly to be seen, and none of that is considered.", "series": ["Loss of a proton from M(II) with 1 × sulfate, at a net charge of +1", "Loss of a proton from Cd(II) with 1 × L, at a net charge of +1", "Loss of a proton from Cd(II) with n × sulfate, at a net charge of +3 − 2n", "Loss of a proton from Cd(II) with 1 × sulfate, at a net charge of q"], "method": {"solvent": "There are two models of the water, both inside a continuum. The fuller one gives each solute 12 explicit outer waters, beyond any that are bound to its centre. The other has no outer waters. The continuum has no hydrogen bonds, and hydrates small or highly charged ions too weakly, so without outer waters a reaction that neutralises charge is often too favourable by many powers of ten.", "structures": "The learned potential OrbMol-v2, with a cheap continuum and corrections from DFT, searched the number of bound waters, the donors, the protons' places, the shape and the conformation. The lowest forms were then relaxed in B3LYP-D4 by PySCF, in C-PCM water with SMD's radii, with def2-SVP on H to F, def2-TZVP on heavier atoms (less the main groups' f functions), and diffuse functions on N, chalcogens and halogens. They were ranked by their free energy in ωB97M-V, the main method, less 8 kJ/mol for each bound water, which is our estimate of its gain from outer waters. The lowest was given outer waters, as were any close second and any likely form with one or two more bound waters, which may last only among outer ones. The lowest of those was then taken, by that method and the potential's vibrations, or by DFT's own where those were in doubt. It's used in every method. The model with no outer waters uses the form from which that cluster was begun, which needn't be its own lowest. Except under its clusters, a species is described below as it is with no outer waters.", "outer_waters": "The learned potential searched about 250 arrangements of the outer waters on that form, and B3LYP-D4 relaxed the whole of the likeliest cluster in which the solute keeps its protons and ligands. Its vibrations are from one-sided differences of DFT's forces, less the potential's estimate of their anharmonic error. A solute X has the chemical potential of X(H₂O)₁₂, less that of (H₂O)₁₂ at a twelfth of the liquid's concentration. One minimum so stands for the liquid's many arrangements. Bound waters may come off as it relaxes, which leaves more than 12 outer ones, and those further ones are subtracted at water's own chemical potential. The solute's conformation isn't searched again among the waters, so it may keep an inner hydrogen bond that they would really open. A free ligand, or an ion with only water's ligands, usually has the mean of two or three independent searches. Any CCSD(T) value with outer waters is ωB97M-V's, plus what CCSD(T) changes in the reaction without them, in which each proton is for this counted as H₃O⁺ less H₂O. There is none if a species has another form among the waters.", "free_energies": "All methods share the terms for nuclear motion: a rigid rotor with B3LYP-D4's unscaled harmonic vibrations, from differences of its forces, with Grimme's free-rotor entropy for modes under about 100 cm⁻¹. Small imaginary wavenumbers, which waters' nearly free turns often give, count as real. The terms include the spin's multiplicity and the symmetry number, which for a complex and its clusters is that of its donors on the nearest ideal polyhedron, halved if it's chiral and its ligand isn't. A linear complex has the whole molecule's, if that is larger. Other forms, conformers and orbital degeneracy aren't counted. Solutes are at 1 mol/L, and water is the pure liquid.", "energies": "Final energies are single points by PySCF, in the def2-TZVPD basis with density fitting, in SMD's continuum of water at 25 °C, with SMD18's radii for Br and I and at least 2 Å for each metal. Elements past Kr have def2's scalar-relativistic core potentials, and there is no other relativity, no spin–orbit coupling and no counterpoise correction. The second continuum is C-PCM, with 1.2 times the van der Waals radii (1.32 Å for H, and at least 2.4 Å for metals) and no surface tensions. The values in a vacuum are on the same structures. There most ions with two or more negative charges don't bind their last electrons, which only the basis holds in. CCSD(T) is a composite estimate of its basis limit in a vacuum, with ωB97M-V's solvation energy added: Hartree–Fock in quadruple zeta, MP2's correlation extrapolated from triple and quadruple zeta (both by PySCF), and Psi4's DLPNO-CCSD(T) less its local MP2 in triple zeta, with its normal cut-offs, but for a tight one on pairs and looser ones on triples. The bases are jun-cc-pV(n+d)Z for H, B to F and Al to Cl, cc-pwCVnZ for the d block, and aug-cc-pwCVnZ less its highest diffuse shell for the heavier p block, with core potentials from Cu on. The d block's outer cores and the heavier p block's d shells are correlated, and other cores are frozen. On 14 small reactions of ours, the local approximation was 0.014 eV (0.6% of their mean size) from canonical CCSD(T) on average, and at most 0.04 eV (3%), and bound every complex a little too weakly.", "water": "With outer waters, a water molecule's chemical potential is the step from (H₂O)₁₂ to (H₂O)₁₃, by the means of about 16 searches of each. Without them, it's that of one molecule in the continuum, at 55.34 mol/L.", "protons": "With outer waters, the proton's chemical potential is calculated, as the step from (H₂O)₁₂ to H⁺(H₂O)₁₂. Without them it isn't calculated: its hydration free energy is −1112.5 kJ/mol, which Tissandier and colleagues derived from measurements (as given by Kelly, Cramer and Truhlar, J. Phys. Chem. B 111, 408).", "properties": "Charges, spins and Wiberg's bond orders are of ωB97M-V's orbitals in SMD, in intrinsic atomic orbitals that are built on the free atoms' Hartree–Fock orbitals. The frontier levels are that calculation's too, where the lowest empty one is often a diffuse state, and the dipole is about the centre of mass.", "tests": "Of 464 species that were searched again with twice the starts, 13 came out over 14 kJ/mol lower with outer waters, which is 2.5 powers of ten in a constant, and 13 as much higher. The largest fall was 25 kJ/mol. Of 925 searches of outer waters on ions that had several, 1 ended over 25 kJ/mol above their middle one, or the lower of two. Such a stray is left out, but wouldn't be noticed in a complex with a ligand, which nearly always has only one. In 189 reactions with no outer waters, ωB97M-V/def2-QZVPPD was 2.9 kJ/mol from the main method on average (4.2% of their free energies' mean size). In 189 reactions with no outer waters, ωB97M-V by Psi4 was 0.9 kJ/mol from the main method on average (1.3% of their free energies' mean size).", "runs": "The runs below include those on rival forms, whose warnings needn't apply to the forms that are used."}, "results": [{"model": "with 12 outer waters", "equation": "[Cd(HSO₄)(H₂O)₅]⁺ ⇌ [Cd(SO₄)(H₂O)₅] + H⁺", "known_error": "Against 183 pKa values of complexes and oxoacids that were measured, or follow from measured constants, ωB97M-V's values with 12 outer waters were 1.6 powers of ten off on average (26% of their mean size), with a mean error of −0.3. The other methods' average misses were: PBE0-D3(BJ) 2.2, r²SCAN-D4 2.6, CCSD(T) 2.1 (on 81). Between like-charged cases that differ only in the ion or the ligand, the 1548 changes were off by 55% of their measured mean size, and 90% of the 1221 of a power of ten or more had the right sign. Within one oxidation state, the 563 changes were off by 80% of their measured mean size, and 85% of the 362 of a power of ten or more had the right sign. The check of ωB97M-V, whose marks were 2 powers of ten, 50% and 85%, was missed. For the 50 with this case's charges, the mean error was −0.1, with a standard deviation of 2.5. For the 7 with this ion, the mean error was −0.4, with a standard deviation of 1.8. Too few have this ligand to give an error for those.", "scatter": "Independent searches of one solute's outer waters scatter by about 6 kJ/mol, which here is a standard deviation of about 1.4 in the value.", "pKa": {"ωB97M-V": -1.6, "PBE0-D3(BJ)": -2.8, "r²SCAN-D4": -2.8, "CCSD(T)": -1.1}, "agreement": "The 4 methods agree in sign, and span 1.7, or 106% of ωB97M-V's value. They share the structures and the model of the water, whose errors aren't in that spread."}, {"model": "with no outer waters", "equation": "[Cd(HSO₄)(H₂O)₅]⁺ ⇌ [Cd(SO₄)(H₂O)₅] + H⁺", "known_error": "Against 184 pKa values of complexes and oxoacids that were measured, or follow from measured constants, ωB97M-V's values with no outer waters were 3.7 powers of ten off on average (61% of their mean size), with a mean error of −1.6. The other methods' average misses were: PBE0-D3(BJ) 3.7, r²SCAN-D4 3.6, LC-ωPBE-D3(BJ) 3.8, CCSD(T) 4.3 (on 98). Between like-charged cases that differ only in the ion or the ligand, the 1583 changes were off by 91% of their measured mean size, and 87% of the 1256 of a power of ten or more had the right sign. Within one oxidation state, the 564 changes were off by 118% of their measured mean size, and 85% of the 363 of a power of ten or more had the right sign. The check of ωB97M-V, whose marks were 2 powers of ten, 50% and 85%, was missed. For the 50 with this case's charges, the mean error was −2.6, with a standard deviation of 3.1. For the 7 with this ion, the mean error was +0.0, with a standard deviation of 1.5. Too few have this ligand to give an error for those.", "pKa": {"ωB97M-V": -2.9, "PBE0-D3(BJ)": -0.3, "r²SCAN-D4": -1.5, "LC-ωPBE-D3(BJ)": -0.4, "CCSD(T)": -0.8}, "agreement": "The 5 methods agree in sign, and span 2.6, or 90% of ωB97M-V's value. They share the structures and the model of the water, whose errors aren't in that spread.", "in_another_continuum": {"ωB97M-V in C-PCM": -3.8}}], "free_energy's_parts_kJ_per_mol": {"ωB97M-V energy in a vacuum": 958.8, "ωB97M-V SMD solvation": 183.9, "the protons' cited hydration": -1112.5, "B3LYP-D4 nuclear motion, with spin and symmetry": -46.7, "total with no outer waters": -16.5, "ωB97M-V change to the model with outer waters": 7.6, "total with 12 outer waters": -8.9}, "species": [{"species": "[Cd(HSO₄)(H₂O)₅]⁺", "spin": "singlet", "coordination_number": 6, "shape": "octahedral", "opposite_each_other": ["H₂O and H₂O", "H₂O and H₂O", "H₂O and sulfuryl O of HSO₄"], "bonds_to_the_centre": [{"donor": "sulfuryl O of HSO₄", "B3LYP-D4_lengths_Å": [2.343], "ωB97M-V_bond_orders": [0.1]}, {"donor": "H₂O", "B3LYP-D4_lengths_Å": [2.316, 2.317, 2.317, 2.319, 2.414], "ωB97M-V_bond_orders": [0.11, 0.11, 0.11, 0.12, 0.09]}], "ωB97M-V_charges_e": {"Cd": 1.6, "HSO₄": -0.94, "H₂O, on average": 0.07}, "the_ligands'_movable_protons_are_on": {"sulfuryl O": 1}, "most_positive_proton": {"on": "O", "ωB97M-V_charge_e": 0.44, "B3LYP-D4_bond_length_Å": 0.973}, "ωB97M-V_levels_eV": {"highest filled": -10.701, "lowest empty": 0.212}, "ωB97M-V_dipole_D": 26.51, "ωB97M-V_SMD_solvation_energy_kJ_per_mol": -523.0, "CCSD_T1_diagnostic": 0.0125, "B3LYP-D4_zero_point_energy_kJ_per_mol": 393.9, "symmetry_number": 4, "searched": {"relaxations by the learned potential": 220, "constitutions ranked by DFT": 19, "forms that DFT began to relax": 9}, "other_forms": [{"form": "[Cd(HSO₄)(H₂O)₆]⁺", "spin": "singlet", "shape": "capped octahedral", "donors": {"sulfuryl O of HSO₄": 1, "H₂O": 6}, "the_ligands'_movable_protons_are_on": {"sulfuryl O": 1}, "free_energy_above_it_with_no_outer_waters_kJ_per_mol": {"ωB97M-V": 7.9, "PBE0-D3(BJ)": 12.7, "r²SCAN-D4": 5.2, "LC-ωPBE-D3(BJ)": 13.9}}], "B3LYP-D4_harmonic_wavenumbers_cm⁻¹": "8i 35 41 45 49 62 68 70 73 83 85 98 107 152 181 189 219 261 276 292 307 308 322 405 414 420 425 429 468 480 509 526 535 537 561 563 575 777 778 802 1018 1122 1221 1335 1568 1572 1577 1577 1585 3239 3454 3733 3745 3746 3748 3796 3809 3821 3822 3824", "B3LYP-D4_atoms_Å": "Cd 0.000 0.000 0.000; O -1.288 -1.882 -0.538; S -1.915 -2.796 0.440; O -0.961 -3.203 1.471; O -3.044 -1.936 1.169; O -2.640 -3.882 -0.176; O -1.676 0.336 1.704; O 1.104 -1.392 1.490; O 1.503 -0.483 -1.696; O 1.082 1.940 0.659; O -1.349 1.160 -1.483; H -2.654 -1.072 1.481; H -1.302 0.393 2.600; H -2.188 1.154 1.581; H 0.474 -2.133 1.654; H 1.247 -0.969 2.353; H 1.638 0.260 -2.308; H 2.388 -0.703 -1.361; H 2.048 1.842 0.686; H 0.829 2.216 1.556; H -2.254 0.806 -1.499; H -1.447 2.099 -1.254", "forms_compared_with_outer_waters": {"about": "Each is from its own search, and as DFT left it. Their free energies are by ωB97M-V and the learned potential's vibrations, and are unsure by about 10 kJ/mol. ", "forms": [{"form": "[Cd(HSO₄)(H₂O)₅]⁺", "spin": "singlet", "shape": "octahedral", "donors": {"sulfuryl O of HSO₄": 1, "H₂O": 5}, "the_ligands'_movable_protons_are_on": {"sulfuryl O": 1}, "free_energy_kJ_per_mol": 0}, {"form": "[Cd(HSO₄)(H₂O)₆]⁺", "spin": "singlet", "shape": "capped octahedral", "donors": {"sulfuryl O of HSO₄": 1, "H₂O": 6}, "the_ligands'_movable_protons_are_on": {"sulfuryl O": 1}, "free_energy_kJ_per_mol": 7}]}, "its_clusters_with_outer_waters": [{"hydrogen_bonds_given_to_the_outer_waters": 9, "hydrogen_bonds_taken_from_them": 4, "ωB97M-V_charge_on_them_e": 0.46, "B3LYP-D4_bonds_to_the_centre_Å": {"sulfuryl O of HSO₄": [2.362], "H₂O": [2.297, 2.3, 2.318, 2.347, 2.378]}, "ωB97M-V_chemical_potential_less_that_with_no_outer_waters_kJ_per_mol": -22.0}], "the_first_cluster's_B3LYP-D4_atoms_Å": "Cd 0.000 0.000 0.000; O -0.919 -2.155 -0.297; S -1.058 -3.185 0.747; O 0.238 -3.569 1.308; O -1.893 -2.523 1.915; O -1.865 -4.313 0.310; O -1.547 0.024 1.805; O 1.437 -1.018 1.507; O 1.543 -0.025 -1.706; O 0.684 2.122 0.731; O -1.485 0.618 -1.640; H -1.739 -1.513 1.972; H -1.134 0.593 2.502; H -2.432 0.430 1.567; H 1.166 -1.918 1.765; H 1.690 -0.519 2.321; H 1.534 0.833 -2.211; H 2.452 -0.157 -1.341; H 1.671 2.053 0.790; H 0.367 2.188 1.663; H -2.401 0.271 -1.509; H -1.519 1.598 -1.636; O 1.216 -2.521 -2.837; H 1.281 -1.572 -2.577; H 1.731 -2.596 -3.654; O -3.935 0.918 1.087; H -3.950 1.856 0.843; H -4.029 0.427 0.233; O -0.121 1.733 3.338; H 0.771 1.374 3.576; H -0.393 2.323 4.056; O 3.991 -0.232 5.439; H 4.520 -1.000 5.169; H 4.646 0.421 5.734; O -4.123 -3.223 -1.053; H -4.170 -3.623 -1.935; H -3.366 -3.668 -0.617; O 3.347 1.569 1.017; H 4.060 2.198 0.832; H 3.571 0.751 0.517; O 1.302 2.287 -3.056; H 0.613 2.755 -2.526; H 2.079 2.866 -3.030; O -0.666 3.244 -1.382; H -0.202 3.050 -0.535; H -1.000 4.151 -1.316; O -3.950 -0.498 -1.254; H -4.633 -0.264 -1.900; H -3.981 -1.488 -1.179; O 2.603 -3.249 -0.532; H 2.121 -3.091 -1.378; H 1.894 -3.395 0.122; O 3.842 -0.773 -0.455; H 4.652 -0.869 -0.978; H 3.459 -1.685 -0.376; O 2.333 0.657 3.439; H 2.960 0.357 4.139; H 2.865 1.079 2.729"}, {"species": "[Cd(SO₄)(H₂O)₅]", "spin": "singlet", "coordination_number": 6, "shape": "octahedral", "opposite_each_other": ["H₂O and H₂O", "H₂O and H₂O", "H₂O and sulfuryl O of SO₄"], "bonds_to_the_centre": [{"donor": "sulfuryl O of SO₄", "B3LYP-D4_lengths_Å": [2.282], "ωB97M-V_bond_orders": [0.13]}, {"donor": "H₂O", "B3LYP-D4_lengths_Å": [2.343, 2.344, 2.344, 2.351, 2.353], "ωB97M-V_bond_orders": [0.1, 0.11, 0.1, 0.1, 0.11]}], "ωB97M-V_charges_e": {"Cd": 1.59, "SO₄": -1.73, "H₂O, on average": 0.03}, "most_positive_proton": {"on": "O", "ωB97M-V_charge_e": 0.433, "B3LYP-D4_bond_length_Å": 0.971}, "ωB97M-V_levels_eV": {"highest filled": -9.841, "lowest empty": 0.38}, "ωB97M-V_dipole_D": 26.02, "ωB97M-V_SMD_solvation_energy_kJ_per_mol": -339.1, "CCSD_T1_diagnostic": 0.0129, "B3LYP-D4_zero_point_energy_kJ_per_mol": 362.6, "symmetry_number": 4, "searched": {"relaxations by the learned potential": 660, "constitutions ranked by DFT": 65, "forms that DFT began to relax": 9}, "other_forms": [{"form": "[Cd(SO₄)(H₂O)₄]", "spin": "singlet", "shape": "trigonal bipyramidal", "donors": {"sulfuryl O of SO₄": 1, "H₂O": 4}, "free_energy_above_it_with_no_outer_waters_kJ_per_mol": {"ωB97M-V": 14.3, "PBE0-D3(BJ)": 11.4, "r²SCAN-D4": 17.4, "LC-ωPBE-D3(BJ)": 10.1}}], "B3LYP-D4_harmonic_wavenumbers_cm⁻¹": "21 37 41 54 65 67 73 76 80 84 92 99 109 166 195 217 228 253 273 276 297 377 393 408 413 415 440 442 496 512 516 524 551 577 591 598 890 913 937 987 1038 1124 1574 1575 1578 1588 1592 3208 3224 3748 3749 3752 3801 3803 3824 3825 3829", "B3LYP-D4_atoms_Å": "Cd 0.000 0.000 0.000; O 0.272 2.196 -0.557; S 0.252 2.656 -1.998; O 0.479 4.105 -2.045; O 1.323 1.924 -2.733; O -1.075 2.304 -2.579; O 1.540 -0.528 -1.698; O -0.153 -2.290 0.476; O -1.499 0.377 1.762; O -1.781 -0.048 -1.523; O 1.683 0.188 1.631; H 2.426 -0.676 -1.331; H 1.586 0.348 -2.172; H -0.938 -2.490 1.011; H -0.249 -2.830 -0.326; H -1.193 1.083 2.355; H -2.361 0.682 1.433; H -1.677 -0.763 -2.170; H -1.630 0.799 -2.027; H 2.491 0.585 1.267; H 1.959 -0.676 1.977", "forms_compared_with_outer_waters": {"about": "Each is from its own search, and as DFT left it. Their free energies are by ωB97M-V and the learned potential's vibrations, and are unsure by about 10 kJ/mol. ", "forms": [{"form": "[Cd(SO₄)(H₂O)₅]", "spin": "singlet", "shape": "octahedral", "donors": {"sulfuryl O of SO₄": 1, "H₂O": 5}, "free_energy_kJ_per_mol": 0}, {"form": "[Cd(SO₄)(H₂O)₆]", "spin": "singlet", "shape": "capped trigonal prismatic", "donors": {"sulfuryl O of SO₄": 1, "H₂O": 6}, "free_energy_kJ_per_mol": 3}]}, "its_clusters_with_outer_waters": [{"hydrogen_bonds_given_to_the_outer_waters": 8, "hydrogen_bonds_taken_from_them": 8, "ωB97M-V_charge_on_them_e": 0.09, "B3LYP-D4_bonds_to_the_centre_Å": {"sulfuryl O of SO₄": [2.359], "H₂O": [2.29, 2.338, 2.339, 2.345, 2.389]}, "ωB97M-V_chemical_potential_less_that_with_no_outer_waters_kJ_per_mol": -21.5}], "the_first_cluster's_B3LYP-D4_atoms_Å": "Cd 0.000 0.000 0.000; O 0.343 2.319 -0.265; S 0.688 2.975 -1.575; O 0.792 4.420 -1.397; O 1.988 2.399 -2.044; O -0.382 2.625 -2.556; O 1.859 -0.271 -1.477; O -0.024 -2.344 0.042; O -1.766 0.328 1.421; O -1.381 0.107 -1.885; O 1.465 -0.144 1.817; H 2.548 -0.748 -0.977; H 2.172 0.642 -1.675; H -0.708 -2.552 0.728; H -0.348 -2.732 -0.814; H -1.525 0.881 2.214; H -2.506 0.805 0.952; H -0.923 -0.456 -2.551; H -1.209 1.021 -2.202; H 1.940 0.724 1.838; H 2.119 -0.815 1.522; O 4.212 2.776 -0.390; H 3.485 2.656 -1.042; H 4.814 2.033 -0.546; O 1.280 2.805 4.115; H 1.773 2.711 3.266; H 1.757 2.245 4.746; O 0.380 -1.188 -3.647; H 1.039 -0.950 -2.958; H 0.332 -0.386 -4.227; O -2.000 -2.388 1.913; H -1.730 -2.587 2.822; H -2.024 -1.404 1.859; O -0.860 -3.291 -2.358; H -0.465 -2.625 -2.965; H -0.461 -4.137 -2.610; O 0.249 1.231 -4.942; H 1.189 1.508 -5.026; H -0.051 1.734 -4.155; O 2.729 -2.176 0.432; H 3.261 -2.941 0.696; H 1.810 -2.505 0.309; O -3.744 1.550 0.092; H -3.448 2.223 -0.574; H -4.353 2.024 0.678; O 2.341 2.427 1.630; H 1.593 2.519 0.995; H 3.141 2.553 1.070; O -1.222 1.805 3.596; H -0.307 2.135 3.789; H -1.488 1.320 4.392; O -2.929 3.398 -1.759; H -2.035 3.166 -2.098; H -3.502 3.399 -2.541; O 2.850 2.230 -4.663; H 3.559 1.570 -4.666; H 2.605 2.333 -3.715"}], "run_times": ["a search by a learned potential (OrbMol-v2, with a cheap continuum), with single points and forces by B3LYP-D4 in C-PCM water in PySCF, 3 runs (21 to 25 atoms): 331 to 651 s each on 16 vCPUs (AMD EPYC, Intel Xeon).", "relaxation of the likeliest forms by B3LYP-D4 in C-PCM water, in PySCF, 2 runs (24 to 25 atoms): 1,282 to 1,439 s each on 8 vCPUs (AMD EPYC).", "a search by a learned potential (OrbMol-v2, with a cheap continuum), with single points by B3LYP-D4 in C-PCM water in PySCF (3 atoms): 18 s on 8 vCPUs (AMD EPYC).", "relaxation of the likeliest forms by B3LYP-D4 in C-PCM water, in PySCF (3 atoms): 17 s on 4 vCPUs (AMD EPYC).", "vibrations by B3LYP-D4 in C-PCM water, in PySCF (3 atoms): 5 s on 4 vCPUs (AMD EPYC).", "def2-TZVPD single points in PySCF, in four functionals in SMD water, and in ωB97M-V also in C-PCM and a vacuum, 8 runs (3 to 25 atoms): 11 to 943 s each on 4 vCPUs (AMD EPYC, Intel Xeon).", "vibrations by B3LYP-D4 in C-PCM water, in PySCF, 4 runs (18 to 25 atoms): 480 to 972 s each on 16 vCPUs (AMD EPYC).", "a search of outer waters by a learned potential (OrbMol-v2, with a cheap continuum), 4 runs (57 to 61 atoms): 1,123 to 1,239 s each on 32 vCPUs (AMD EPYC, Intel Xeon).", "relaxation with outer waters by B3LYP-D4 in C-PCM water, in PySCF, 2 runs (57 to 58 atoms): 1,124 to 1,244 s each on 16 vCPUs (AMD EPYC).", "def2-TZVPD single points in PySCF, in three functionals in SMD water, 4 runs (57 to 61 atoms): 857 to 1,234 s each on 32 vCPUs (AMD EPYC).", "relaxation with outer waters by B3LYP-D4 in C-PCM water, in PySCF, 2 runs (60 to 61 atoms): 900 to 1,114 s each on 32 vCPUs (AMD EPYC, Intel Xeon).", "vibrations with outer waters by B3LYP-D4 in C-PCM water, in PySCF, 6 runs (57 to 58 atoms): 1,673 to 5,120 s each on 32 vCPUs (AMD EPYC).", "a search by a learned potential (OrbMol-v2, with a cheap continuum), with single points by B3LYP-D4 in C-PCM water in PySCF (24 atoms): 379 s on 16 vCPUs (AMD EPYC).", "a search for forms with more bound waters by a learned potential (OrbMol-v2, with a cheap continuum), with single points by B3LYP-D4 in C-PCM water in PySCF (24 atoms): 61 s on 8 vCPUs (Intel Xeon)."]}